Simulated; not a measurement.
{"material": "amorphous Sn₇₆Ga₂₄ oxide", "nominal_atomic_percent": {"Ga": 8.33, "O": 65.28, "Sn": 26.39}, "how_its_cells_were_made": "The learned potential PET-MAD-S 1.6 cooled 6 melts of about 98 atoms (starting temperature 3300 to 3800 K) at 73 to 85 K/ps, with its pressure corrected to DFT's, to 45% of their starting temperature, and then to 300 K in a few ps. VASP, in r²SCAN+rVV10 without spin, then relaxed each glass's atoms and volume at 0 K. Springs kept the hot anions from pairing. So fast a quench leaves more disorder than a real glass has, and the composition may really crystallise or unmix.", "cell": "Number 1 of 6. One cell's values scatter about the glass's.", "atoms_in_the_cell": {"Ga": 8, "O": 64, "Sn": 26}, "structure": {"method": "A learned potential's quench, last relaxed in r²SCAN+rVV10 by our DFT code.", "cubic_cell_side_angstrom": 10.768, "positions_angstrom": {"Ga": [[8.21, 9.09, 8.6], [4.25, 10.12, 6.91], [2.94, 6.7, 3.06], [1.42, 4.0, 1.52], [2.73, 0.05, 9.51], [3.36, 9.59, 3.55], [5.53, 10.27, 10.3], [1.21, 1.63, 7.3]], "O": [[10.15, 0.18, 0.93], [9.51, 5.27, 7.81], [4.49, 6.09, 10.43], [10.09, 6.51, 10.24], [9.38, 5.96, 2.14], [10.74, 3.7, 2.58], [1.36, 5.19, 8.12], [8.59, 4.12, 3.74], [3.2, 5.17, 4.68], [5.78, 0.78, 6.6], [3.6, 5.69, 7.3], [2.21, 7.17, 9.71], [5.99, 6.29, 5.93], [8.09, 7.68, 7.4], [8.57, 1.64, 9.48], [8.68, 1.7, 6.15], [3.92, 10.61, 5.11], [6.66, 0.49, 0.66], [2.83, 8.28, 1.95], [0.22, 8.29, 7.94], [9.99, 8.7, 5.52], [5.14, 3.13, 0.74], [1.53, 2.19, 0.71], [1.76, 9.61, 10.62], [9.89, 10.73, 3.45], [9.06, 6.18, 5.16], [5.08, 3.18, 5.71], [8.9, 10.37, 7.48], [7.51, 4.08, 6.35], [7.34, 1.17, 3.58], [6.16, 2.27, 8.71], [3.34, 0.75, 7.79], [9.15, 8.82, 10.11], [6.72, 10.15, 8.87], [5.91, 4.44, 3.21], [3.7, 3.45, 8.99], [0.02, 8.29, 1.34], [7.46, 9.89, 5.12], [1.07, 0.86, 9.03], [0.97, 6.68, 5.75], [2.51, 0.18, 2.39], [3.06, 3.61, 2.33], [5.42, 8.66, 6.68], [0.19, 4.12, 5.37], [2.42, 2.85, 6.53], [3.66, 7.78, 4.39], [9.98, 3.55, 10.71], [7.94, 9.04, 1.97], [4.04, 0.74, 10.65], [8.43, 2.13, 1.34], [5.33, 8.77, 0.59], [5.27, 9.66, 3.18], [10.63, 2.86, 7.95], [7.4, 4.31, 0.37], [1.6, 4.79, 10.65], [1.51, 9.23, 3.99], [4.66, 6.49, 2.25], [7.07, 7.19, 3.86], [4.58, 1.73, 3.25], [1.38, 5.82, 2.76], [2.88, 8.71, 6.88], [0.61, 0.24, 6.16], [4.06, 9.42, 9.25], [7.02, 6.74, 1.04]], "Sn": [[10.69, 4.8, 9.38], [5.76, 0.46, 4.47], [8.92, 7.52, 0.97], [4.16, 7.16, 6.17], [9.37, 3.59, 6.53], [1.94, 4.82, 6.24], [9.38, 10.66, 5.44], [10.46, 5.4, 3.81], [0.73, 9.97, 2.21], [4.44, 2.49, 7.44], [1.17, 8.98, 5.95], [6.89, 2.35, 10.66], [7.14, 5.12, 4.7], [4.25, 3.58, 3.98], [3.47, 1.79, 1.46], [8.3, 0.27, 2.09], [7.5, 1.03, 7.79], [0.44, 8.22, 9.96], [6.11, 8.07, 2.32], [7.08, 8.05, 5.69], [3.53, 8.12, 0.06], [5.65, 5.12, 1.1], [9.93, 6.97, 6.8], [8.91, 3.98, 1.75], [3.06, 5.28, 9.29], [10.52, 1.62, 10.37]]}}, "density": {"method": "The volume that VASP's r²SCAN+rVV10 gave after the learned potential's quench.", "known_error": "It was 4% from the measured density (root mean square) in 45 oxide glasses and dense films.", "g_per_cm3": 6.21}, "thermal_conductivity": {"method": "Calculated by the harmonic theory of Allen and Feldman, in r²SCAN+rVV10 without spin, by our plane-wave PAW DFT code. That relaxed the cell's atoms again at its volume, to 0.003 eV/Å, and found its force constants by perturbation theory, at 500 eV and Γ. They were interpolated to 4×4×4 wavevectors, with the long-ranged forces of the Born charges. A mode's diffusivity sums its couplings to the others by the heat flux, and we gave that sum's delta function a Gaussian's standard deviation of 1.2 meV, which is four spacings of the lower half of the modes. The modes have Bose–Einstein statistics, and the structure is frozen at every temperature. Anharmonicity, the long free paths of sound waves, any electrons' heat and a film's interfaces are left out.", "known_error": "It usually reads low, and it failed its check on films. For about 55 bulk oxide glasses at room temperature, it gave a median 0.8 of the measured value, and 0.65 to 1.1 for eight in ten. About a quarter of those were measured as diffusivities, which we multiplied by our own heat capacities. For 19 oxide and nitride films the median was 0.8 too, but that range was 0.5 to 1.6, and it predicted the changes between one laboratory's films no better than assuming none. In–Zn and In–Ga–Zn oxides read 0.45 to 0.75, and no oxide of Hf or Zr could be checked. Other temperatures are nearly unchecked, and the cold values can be much lower still, as Si₃N₄'s was at 100 K.", "at_300_k_w_per_m_k": 0.816, "along_x_y_and_z_at_300_k_w_per_m_k": [0.875, 0.796, 0.777], "by_temperature_w_per_m_k": {"100 K": 0.435, "150 K": 0.584, "200 K": 0.689, "250 K": 0.763, "300 K": 0.816, "400 K": 0.881, "500 K": 0.917, "600 K": 0.939}}, "dielectric_response": {"method": "Perturbation theory in r²SCAN+rVV10 by our DFT code, on a shifted 2×2×2 mesh, with the ions' part from the harmonic modes at Γ. One soft mode can dominate that part in a cell.", "known_error": "These weren't themselves checked against measurements. In 356 oxide cells both constants were a median 2% above those of a method in VASP, whose static constant erred by about 25% against measured oxides. That one was 1.6 to 1.8 times too high for five of nine films with much La or Zr, and only 0.4 to 0.6 of the four highest measured constants, those of Nb₂O₅, SrTa₂O₆, LaLuO₃ and a bismuth borate.", "electronic_dielectric_constant": 4.12, "static_dielectric_constant": 15.0, "mean_born_charges_e": {"Ga": 3.12, "O": -2.06, "Sn": 4.1}}, "run_times": ["r²SCAN+rVV10 relaxation, perturbation theory with a field and Allen–Feldman sums in our DFT code (98 atoms): 492 s on 16 vCPUs (AMD EPYC)."]}